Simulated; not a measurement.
{"formula": "Y3CuAl5", "space_group": "P-62m", "property": "orbital make-up of the electronic states", "method": {"name": "r²SCAN, with Löwdin's projections of the states", "program": "our DFT code", "known_error": "In our tests on 61 crystals, our DFT code and VASP agreed within 0.05 eV on a centre and 1 point on a share nine times in ten, but another choice of orbitals often changes a share by 10 to 60% of itself, and typically moves a centre by 0.1 eV, or by 0.3 for an early metal's d and 0.7 for a metal's p."}, "notes": ["Our DFT code projects the states on free atoms' orbitals, made orthogonal by Löwdin's method, and our own script averages over energy, so counts and shares are approximate.", "A shell's centre is the mean energy of the middle 80% of its filled states, over all its element's atoms, and its marks are the means around their 10% and 90% points. Its count includes its share of the bonds, so a formally empty shell has one too.", "Energies are from the Fermi level, and states are counted down to −12 eV, or −17 for Y 4d and Al 3p. A shell may have gaps between its marks, so its centre is a mean and needn't be a level. Weight in a distant band can pull a mark far out, and the centre too.", "Densities of states are of both spins, and are converged to about 5%, except beside narrow peaks and in dips. Those at the Fermi level are averaged over about 0.1 eV, so beside a steep edge they take in its tail.", "The rest of the states lies in shells that aren't named, such as most elements' outer s, or in no orbital, as between the atoms. Most metals' empty p shells aren't projected on, so their neighbours' counts and shares take in part of that weight.", "The d shell of Y is wide enough to take in part of the neighbours' states, so its weight in the filled states and at the Fermi level can be too high."], "values": {"filled_shells": {"Y 4d": {"electrons_per_atom": 2.2, "centre_eV": -2.08, "lower_mark_eV": -5.5, "upper_mark_eV": -0.4}, "Cu 3d": {"electrons_per_atom": 9.7, "centre_eV": -3.74, "lower_mark_eV": -4.2, "upper_mark_eV": -3.1}, "Al 3p": {"electrons_per_atom": 2.3, "centre_eV": -2.75, "lower_mark_eV": -6.3, "upper_mark_eV": -0.8}}, "states_at_the_fermi_level_per_eV_per_atom": 0.47, "mean_states_per_eV_per_atom_in_ranges_from_the_fermi_level": {"−1.5 to 0 eV": 0.56, "−0.3 to 0 eV": 0.35, "0 to 0.3 eV": 0.39, "0 to 1.5 eV": 0.46}, "shares_at_the_fermi_level_percent": {"Y 4d": 47, "Al 3p": 36, "Cu 3d": 3, "the rest": 14}, "states_at_the_fermi_level_per_eV_per_atom_of_its_element": {"Y 4d": 0.66, "Cu 3d": 0.14, "Al 3p": 0.31}}, "structure": {"cell": {"a": 6.989, "c": 4.315}, "sites": [["Y", "3f", 0.4086, 0, 0], ["Cu", "1a", 0, 0, 0], ["Al", "2d", "1/3", "2/3", 0.5], ["Al", "3g", 0.7662, 0, 0.5]], "relaxed_in": "r²SCAN", "starting_structure": "a calculated one from the Alexandria database"}, "ground_state": {"method": "r²SCAN", "program": "our DFT code", "energy_above_hull_meV_per_atom": 13, "magnetic_order": "none"}, "notes_on_the_results": {"notes": ["Within 1.5 eV of the Fermi level the density of states, per eV and atom and averaged over about 0.1 eV, is highest (0.95) at −1.15 eV. It stays above half of that from −1.63 to −0.83 eV, which reaches beyond those 1.5 eV. Within 1.5 eV of the Fermi level it is lowest (0.26) at −0.50 eV."]}, "run_times": {"this_property": ["Our DFT code, r²SCAN single point with density of states (9 atoms, 288 k-points, 1,815-point k-mesh for the density of states): 16 s on 16 vCPUs (AMD EPYC)."]}}